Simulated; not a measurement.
{"formula": "HfGa2Al3", "space_group": "P-4m2", "property": "relaxed structure and formation energy", "method": {"name": "r²SCAN", "program": "dft", "known_error": "On alloys and other crystals with few anions or none in our tests, it missed measured formation enthalpies by 0.05 eV per atom and volumes by 1.5% on average. Its competing phases and elements may have used any of our builds. Put on one zero, their energies agreed within 0.13 meV per atom in nine of ten, but about one magnetic run in fifty ended in another state."}, "notes": ["A learned potential took the relaxation's first steps, and DFT finished it. No distortion of lower symmetry was looked for, except any that an order of spins or orbitals brings, so the crystal may be unstable against one.", "The values with spin–orbit coupling rest on a further run, with no atom moved. All the others leave it out.", "The hull is built from a list of measured and predicted phases of these elements, in the same method. Most of those were relaxed by a learned potential and then loosely by DFT, which in a few left the potential's cell as it was.", "In our tests the cohesive energies of 22 transition metals missed by 0.4 eV per atom on average, and a compound carries its elements' errors in proportion.", "The states at the Fermi level are averaged over about 0.1 eV.", "A label such as Al1 counts that element's sites, in the structure's order.", "The formation energy is relative to hcp Hf, α-Ga and fcc Al.", "Our list of phases has no other structure of this formula, so none was compared."], "values": {"formation_energy_eV_per_atom": -0.224, "energy_above_hull_meV_per_atom": 76, "cohesive_energy_eV_per_atom": 4.03, "band_gap_eV": 0.0, "states_at_fermi_level_per_eV_per_atom": 0.3, "unenhanced_sommerfeld_coefficient_mJ_per_K2_per_mol_of_atoms": 0.71, "density_g_per_cm3": 6.2, "volume_Å3_per_atom": 17.81, "magnetic_order": "none", "formation_energy_with_spin_orbit_eV_per_atom": -0.224, "band_gap_with_spin_orbit_eV": 0.0, "states_at_fermi_level_with_spin_orbit_per_eV_per_atom": 0.3, "dimensions_of_bonding": 3, "is_polar": false, "nearest_neighbours_Å": {"Ga–Al": 2.52, "Hf–Ga": 2.82}, "neighbours": {"Hf": "4 Ga at 2.82 Å and 8 Al (4 at 2.85 and 4 at 2.89 Å) [cuboctahedron]", "Ga": "7 Al (1 at 2.52, 2 at 2.82 and 4 at 2.86 Å) and 2 Hf at 2.82 Å", "Al1": "4 Ga at 2.82 Å, 4 Hf at 2.85 Å and 4 Al at 2.89 Å [cuboctahedron]", "Al2": "5 Ga (1 at 2.52 and 4 at 2.86 Å), 2 Hf at 2.89 Å and 2 Al at 2.89 Å"}, "shortest_distances_of_other_pairs_Å": {"Ga–Ga": 3.88}, "lowest_mixture_of_other_formulas": [{"formula": "HfGaAl2", "space_group": "I4/mmm", "share_of_atoms": 0.667, "formation_energy_eV_per_atom": -0.451, "structure_is_from": "Alexandria"}, {"formula": "Al", "share_of_atoms": 0.167}, {"formula": "Ga", "share_of_atoms": 0.167}], "energy_above_that_mixture_meV_per_atom": 76}, "structure": {"cell": {"a": 4.035, "c": 6.561}, "sites": [["Hf", "1a", 0, 0, 0], ["Ga", "2g", 0, 0.5, 0.2998], ["Al", "1b", 0.5, 0.5, 0], ["Al", "2g", 0, 0.5, 0.6839]], "relaxed_in": "r²SCAN", "before_relaxation": {"source": "a calculated one from the Alexandria database", "space_group": "P-4m2", "cell": {"a": 4.041, "c": 6.681}, "sites": [["Hf", "1a", 0, 0, 0], ["Ga", "2g", 0, 0.5, 0.3036], ["Al", "1b", 0.5, 0.5, 0], ["Al", "2g", 0, 0.5, 0.685]]}}, "notes_on_the_results": {"notes": ["No lower state came from starting with parallel or opposed spins."]}, "run_times": {"relaxation_and_ground_state": ["The learned potential PET-MAD, first guess at the structure, which DFT may not use (6 atoms): 16 s on 4 vCPUs (AMD EPYC).", "r²SCAN single point, 10 runs: from 4 s (6 atoms, 294 k-points, light settings) to 16 s (12 atoms, 144 k-points, spin-polarised, light settings) on 4 vCPUs, summing to 97 s.", "r²SCAN relaxation (6 atoms, 384 k-points, 6 steps): 17 s on 4 vCPUs (Intel Xeon).", "r²SCAN single point with band energies (6 atoms, 392 k-points, bands at 193 k-points): 9 s on 4 vCPUs (AMD EPYC).", "r²SCAN single point with density of states (6 atoms, 245 k-points, 1,960-point k-mesh for the density of states): 8 s on 4 vCPUs (AMD EPYC).", "r²SCAN+SOC single point with density of states (6 atoms, 245 k-points, 1,960-point k-mesh for the density of states): 13 s on 16 vCPUs (AMD EPYC).", "Together these used 13 vCPU-minutes."]}}